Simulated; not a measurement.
{"formula": "AgSnH2F8", "space_group": "P-1", "property": "one free layer's structure and bands, and the energy to peel it off the crystal", "method": {"name": "r²SCAN+rVV10, with HSE06 for the gap that is marked so", "program": "dft", "known_error": "Layers with moments or a Hubbard U are all but untested against measurement, and in our tests of r²SCAN+rVV10 on others its exfoliation energies lay within the wide scatter of measurements for three crystals and 35% under the one measurement for a fourth, the gaps of 11 monolayers were on average a fifth narrower than tunnelling spectra give on a substrate (which itself narrows them), and the ionisation energies of three dichalcogenides were within 0.15 eV of the usual values on a substrate, so that with the narrow gaps their affinities came out 0.4 to 0.6 eV too large, while wide-gap BN's ionisation energy was 1.5 eV too small. Those tests were all without HSE06."}, "notes": ["The layers touch through hydrogen atoms and may be held by hydrogen bonds, which hold none of the crystals in our tests.", "The gap is called direct or indirect in the zone of the layer's magnetic cell.", "Here k is in the reciprocal vectors of the layer's cell.", "The layer's other figures leave out spin–orbit coupling.", "The free layer keeps the order of spins that it has within the crystal, and no other was tried.", "The shortest contact between the crystal's layers is H–F.", "The layer was relaxed with about 14 Å of vacuum between its images, keeping its symmetry, and wasn't tested for distortions or unstable vibrations. Its cell is converged to about 0.3% by its stress, with any steps made between relaxations in fixed cells.", "The space group and the ground state are the bulk crystal's, as are the sizes of the errors in the later notes, though their warnings about the method hold for the layer too.", "The remaining notes are on the crystal's structure and ground state.", "Without a U, the gap in r²SCAN+rVV10 of a compound with moments on an open d shell can be several times too narrow.", "r²SCAN+rVV10 can choose the wrong magnetic order, or give one to a crystal that really has none."], "caution": "Some of these results are doubtful; see the notes after them.", "values": {"exfoliation_energy_meV_per_Å2": 16.0, "exfoliation_energy_meV_per_atom": 43, "layer_band_gap_eV": 1.45, "layer_gap_is_direct": null, "layer_least_direct_gap_eV": 1.48, "layer_least_direct_gap_at": "k = (0.5, 0)", "layer_band_gap_hse06_eV": 3.26, "layer_band_gap_with_spin_orbit_eV": 1.43, "layer_ionisation_energy_eV": 9.44, "layer_electron_affinity_eV": 8.0, "layer_magnetic_order": "antiferromagnetic", "layer_thickness_between_outermost_nuclei_Å": 2.76, "layer_strain_when_freed_percent": {"least": -1.3, "greatest": 1.0}, "layer_spacing_in_the_crystal_Å": 4.44, "shortest_contact_between_layers_Å": 2.64}, "structure": {"free_layer": {"layer_group_in_its_standard_setting": "p-1", "cell": {"a": 4.765, "b": 13.669, "gamma": 99.64}, "columns": ["element", "x", "y", "height_Å", "moment_within_its_sphere_μB"], "atoms": [["Ag", 0.0, 0.0, 0.0, 0.59], ["Ag", 0.0, 0.5, 0.0, -0.59], ["Sn", 0.0, 0.25, 0.0, 0.0], ["Sn", 0.0, 0.75, 0.0, 0.0], ["H", 0.5104, 0.0875, -1.252, 0.0], ["H", 0.5104, 0.5875, -1.252, 0.0], ["H", 0.4896, 0.4125, 1.252, 0.0], ["H", 0.4896, 0.9125, 1.252, 0.0], ["F", 0.3451, 0.0322, -1.38, 0.04], ["F", 0.3451, 0.5322, -1.38, -0.04], ["F", 0.3125, 0.2491, -1.183, 0.0], ["F", 0.3125, 0.7491, -1.183, 0.0], ["F", 0.7754, 0.1406, -1.112, 0.0], ["F", 0.7754, 0.6406, -1.112, 0.0], ["F", 0.8834, 0.3664, -0.999, -0.11], ["F", 0.8834, 0.8664, -0.999, 0.11], ["F", 0.1166, 0.1336, 0.999, 0.11], ["F", 0.1166, 0.6336, 0.999, -0.11], ["F", 0.2246, 0.3594, 1.112, 0.0], ["F", 0.2246, 0.8594, 1.112, 0.0], ["F", 0.6875, 0.2509, 1.183, 0.0], ["F", 0.6875, 0.7509, 1.183, 0.0], ["F", 0.6549, 0.4678, 1.38, -0.04], ["F", 0.6549, 0.9678, 1.38, 0.04]], "relaxed_in": "r²SCAN+rVV10"}, "bulk_crystal": {"cell": {"a": 4.553, "b": 4.721, "c": 6.919, "alpha": 99.24, "beta": 91.22, "gamma": 102.41}, "sites": [["Ag", "1a", 0, 0, 0], ["Sn", "1b", 0, 0, 0.5], ["H", "2i", 0.2795, 0.5412, 0.8412], ["F", "2i", 0.2081, 0.1753, 0.2746], ["F", "2i", 0.2417, 0.2778, 0.7298], ["F", "2i", 0.2681, 0.7423, 0.5065], ["F", "2i", 0.3081, 0.7088, 0.9567]], "relaxed_in": "r²SCAN+rVV10", "starting_structure": "a calculated one from the Alexandria database"}}, "ground_state": {"method": "r²SCAN+rVV10", "program": "dft", "energy_above_hull_meV_per_atom": 57, "magnetic_order": "antiferromagnetic"}, "notes_on_the_results": {"notes": ["The layer's gap comes out indirect, with its valence top at k = (0.5, 0) and its conduction bottom at k = (0, 0.5), but by under 0.1 eV, too little for the method to settle.", "In HSE06, by the DFT code, at the same positions and without spin–orbit coupling, the layer's gap is 3.26 eV. The crystal's gap in HSE06 is 3.18 eV.", "In the DFT code's r²SCAN+rVV10, the layer's gap is 1.43 eV with spin–orbit coupling and 1.45 eV without. The run with the coupling was started with the spins along the layer's normal.", "The cell given is the layer's magnetic one, with 2 times the area of its chemical cell."]}, "run_times": {"this_property": ["r²SCAN+rVV10 single point, 15 runs (24 atoms, spin-polarised): from 8 s to 33 s (both of those: 60 k-points) on 16 vCPUs (Intel Xeon), summing to 3.6 min.", "r²SCAN+rVV10 relaxation in a fixed cell, 9 runs (24 atoms, spin-polarised): from 17 s (10 k-points, cell with vacuum, 5 steps) to 49 s (10 k-points, cell with vacuum, 7 steps) on 16 vCPUs (Intel Xeon), summing to 4.2 min.", "r²SCAN+rVV10 single point with band energies, 5 runs (24 atoms, spin-polarised, cell with vacuum): from 24 s (8 k-points, bands at 12 k-points) to 70 s (10 k-points, bands at 49 k-points) on 16 vCPUs (Intel Xeon), summing to 4.2 min.", "HSE06 single point with band energies (24 atoms, 6 k-points, bands at 2 k-points, spin-polarised, cell with vacuum): 51 s on 32 vCPUs (Intel Xeon).", "HSE06 single point with band energies (24 atoms, 45 k-points, bands at 2 k-points, spin-polarised): 71 s on 16 vCPUs (Intel Xeon).", "r²SCAN+rVV10+SOC single point with band energies (24 atoms, 8 k-points, bands at 12 k-points, cell with vacuum): 81 s on 16 vCPUs (Intel Xeon).", "Together these used 4.3 vCPU-hours."]}}